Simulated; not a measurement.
{"formula": "CoSb3", "space_group": "Im-3", "property": "the gap and the moments in a hybrid functional", "method": {"name": "a hybrid functional, starting from the crystal as relaxed in r²SCAN", "program": "dft", "settings": {"hybrid": "B3LYP"}, "run_in": "B3LYP", "as_run": ["The DFT code calculated the crystal as relaxed in r²SCAN, with no atom moved, in B3LYP, which has 20% exact exchange at every range, with parameters fitted to molecules."], "in_general": "Bands and any moments are made self-consistent in the hybrid from the ground state's magnetic order, with atoms held and without spin–orbit coupling. The less a crystal screens, the more exact exchange it needs. In our tests against 125 nonmagnetic solids' measured gaps, HSE06 was mostly nearer where PBE0 gave under 5 eV, which averaged 0.5 too wide. PBE0 was nearer above. Beyond 6.5 eV both fell short. The DFT code gives the levels and the moments, and our own scripts find the band edges among them.", "caveats": ["If this gap lies between the filled and the empty d levels of Co, a hybrid may overstate it, since in pyrite HSE06 sets such levels over 1 eV farther apart than GW does (Zhang and Jiang, 2021, Front. Chem. 9, 747972)."]}, "notes": ["The DFT code calculated the crystal as relaxed in r²SCAN, with no atom moved, in B3LYP, which has 20% exact exchange at every range, with parameters fitted to molecules."], "values": {"band_gap_by_B3LYP_in_eV": 0.97}, "structure": {"cell": {"a": 9.056}, "sites": [["Co", "8c", 0.25, 0.25, 0.25], ["Sb", "24g", 0, 0.1586, 0.334]], "relaxed_in": "r²SCAN", "starting_structure": "a measured one from the Crystallography Open Database"}, "notes_on_the_results": {"notes": ["Band gap (B3LYP): 0.97 eV, direct, at Γ. If this gap lies between the filled and the empty d levels of Co, a hybrid may overstate it, since in pyrite HSE06 sets such levels over 1 eV farther apart than GW does (Zhang and Jiang, 2021, Front. Chem. 9, 747972). r²SCAN's own gap is 0.43 eV, and direct."]}, "run_times": {"this_calculation": ["B3LYP single point (16 atoms, 4×4×4 k-mesh): 1.9 min on 16 vCPUs (AMD EPYC).", "B3LYP single point with band energies (16 atoms, 4×4×4 k-mesh, bands at 4 k-points): 4.9 min on 16 vCPUs (AMD EPYC).", "Together these used 1.8 vCPU-hours."]}}